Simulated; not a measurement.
{"formula": "SnNbO4", "space_group": "Cm", "property": "spontaneous polarisation and its reversal", "method": {"name": "r²SCAN, by the Berry phase along a path from a relaxed non-polar structure, at 0 K", "program": "The DFT code, with our own scripts for that structure, the path, the branch and the barrier", "known_error": "In our tests on 22 ferroelectric phases, the polarisation at 0 K was typically 28% from the one measured at finite temperature and usually too high, by half or more in all five with barriers under 5 meV per atom. At worst it was 6.6 times the measured one in SrBi₂Ta₂O₉ and 3.5 times in Sn₂P₂S₆, or 1.9 and 2.3 times other published values, which we took up only after seeing those misses. No measurement tests the barrier or the field."}, "notes": ["The polarisation is the change from the reference, a non-polar structure halfway to the reversed crystal, on the one branch that the Berry phase follows over 10 points of a path from there to the crystal, which are interpolated and not relaxed. It is the charge that this route carries, and one that moves other atoms, or turns whole molecules, can give another size or the opposite sign.", "The components add as vectors along the cell's oblique axes, and so aren't projections.", "The reference was relaxed with its symmetry held, and is given with its own axes, origin and order of sites.", "The ideal field comes from the path's steepest slope of the energy against the polarisation, with the whole crystal turning over at once. Real crystals switch at far lower fields, by moving the walls between domains, if they don't break down first.", "Where a cation has a lone pair, as Pb, Bi and Sn can, r²SCAN can greatly overstate the polar distortion, as it did in PbTiO₃ and Sn₂P₂S₆.", "The values leave out spin–orbit coupling.", "The remaining notes are on the crystal's structure and ground state.", "The gap in r²SCAN is typically 20 to 30% too narrow, by our tests."], "caution": "Some of these results are doubtful; see the notes after them.", "structure": {"cell": {"a": 13.219, "b": 3.832, "c": 6.277, "beta": 92.77}, "sites": [["Sn", "2a", 0, 0, 0], ["Sn", "2a", 0.4258, 0, 0.5137], ["Nb", "2a", 0.1408, 0, 0.5001], ["Nb", "2a", 0.2807, 0, 0.9718], ["O", "2a", 0.1363, 0, 0.8231], ["O", "2a", 0.1887, 0, 0.2219], ["O", "2a", 0.2797, 0, 0.6095], ["O", "2a", 0.3797, 0, 0.2095], ["O", "2a", 0.4414, 0, 0.8373], ["O", "2a", 0.5977, 0, 0.4812], ["O", "2a", 0.7957, 0, 0.9326], ["O", "2a", 0.9764, 0, 0.5171]], "relaxed_in": "r²SCAN", "starting_structure": "a calculated one from the Alexandria database"}, "values": {"spontaneous_polarisation_μC_per_cm2": 73.3, "switching_barrier_upper_bound_meV_per_atom": 209, "polar_well_depth_upper_bound_meV_per_atom": 108, "ideal_switching_field_upper_bound_MV_per_cm": 200, "its_components_along_the_axes_μC_per_cm2": {"a": 35.6, "c": -62.4}, "quanta_between_branches_μC_per_cm2": {"a": 133, "c": 63.3}, "shifts_along_the_polarisation_Å": {"Sn1": 0.74, "Sn2": -0.36, "Nb1": -0.02, "Nb2": 0.6, "O1": -0.01, "O2": 0.21, "O3": 0.76, "O4": -0.28, "O5": -0.4, "O6": -0.09, "O7": 0.8, "O8": -1.0}, "reference_band_gap_eV": 0.51, "reference_energy_above_the_crystal_meV_per_atom": 177, "reference_structure": {"space_group": "P-1", "cell": {"a": 3.863, "b": 6.453, "c": 7.979, "alpha": 109.38, "beta": 101.04, "gamma": 92.9}, "sites": [["Sn", "2i", 0.1966, 0.2556, 0.9353], ["Nb", "2i", 0.4364, 0.7468, 0.422], ["O", "1a", 0, 0, 0], ["O", "1h", 0.5, 0.5, 0.5], ["O", "2i", 0.0787, 0.2712, 0.6423], ["O", "2i", 0.306, 0.6045, 0.1223], ["O", "2i", 0.4808, 0.0346, 0.3534]]}}, "ground_state": {"method": "r²SCAN", "program": "dft", "energy_above_hull_meV_per_atom": 103, "magnetic_order": "none"}, "notes_on_the_results": {"notes": ["The shifts of the crystal's sites run from the reference to the crystal, and are measured from the mean of the O atoms. The largest shift in any direction is 1.21 Å, of Sn.", "The path has a hump, 57% of the way from the crystal to the reference. It may be far smaller or absent on a better path, and another route could be easier. Without the hump, the barrier would be the reference's own height.", "The path has a gap at every point that was calculated.", "Another reference, in space group C2/m, lies 108 meV per atom above the crystal, so the polar well is at most that deep. It gives no polarisation, since it has no gap, or one under 0.15 eV, in r²SCAN (whose gaps are usually too narrow).", "The search went on to far references, which take a large shear, or a shift of over 1.2 Å for some atom or 0.56 Å as a root mean square, but any that DFT was given couldn't be relaxed, or changed too far as it relaxed."]}, "run_times": {"this_property": ["r²SCAN relaxation, 5 runs (12 atoms): from 15 s (60 k-points, 11 steps) to 1.9 min (525 k-points, 7 steps) on 4 vCPUs (Intel Xeon), summing to 4.2 min.", "r²SCAN relaxation, 6 runs (12 atoms): from 10 s (112 k-points, 2 steps) to 1.8 min (624 k-points, 8 steps) on 16 vCPUs, summing to 4.2 min.", "r²SCAN single point, 2 runs (12 atoms): 14 s (525 k-points) and 17 s (240 k-points) on 4 vCPUs.", "r²SCAN single point with band energies, 4 runs (12 atoms, 144 k-points): from 15 s (bands at 15 k-points) to 32 s (bands at 45 k-points) on 4 vCPUs, summing to 85 s.", "r²SCAN single point with Berry-phase polarisation, 11 runs (12 atoms, 486 k-points): 1.9 to 4.4 min each on 4 vCPUs, summing to 36 min.", "r²SCAN single point with Berry-phase polarisation (12 atoms, 486 k-points): 39 s on 16 vCPUs (AMD EPYC).", "The learned potential PET-OMat, screening of polarisation-switching paths (12 atoms, 2 paths): 17 s on 4 vCPUs (Intel Xeon).", "Together these used 4.1 vCPU-hours."]}}